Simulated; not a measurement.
{"series": "Wet etching by HF, with no further water molecules: M(OH)₂ with two M′H₃ groups, one of which leaves", "what_changes": "the elements M and M′", "about": "These values are gathered from the members' own records, and the series may have further members that aren't given here. A pair of members is compared in the methods that have both. The methods disagree on it if two put it in opposite orders, each by more than any stated margin, and it's otherwise too close to tell if one is within that margin. Signs are counted likewise. A percentage is null where the mean size is within the margin. Agreement between methods doesn't show that they're right.", "quantities": [{"quantity": "the free-energy barrier at 25 °C, in kJ/mol, as the largest rise from the separate reactants, their complex or an intermediate", "methods_and_checks": ["Each cluster is a free molecule, whose name gives the bond that breaks after a dash, or as atoms 1 and 2 of its SMILES, and one step's rate isn't a film's etch rate. The functionals' values are def2-TZVPD single points by PySCF 2.15.1, in SMD water unless another continuum is named, on B3LYP-D4's structures, which a learned potential proposed, and with B3LYP-D4's vibrations. Any CCSD(T) is Psi4 1.11's DLPNO, with MP2's correction to the basis limit and ωB97M-V's solvation. The separate reactants are the cluster alone, and the etchant with its waters, each at 1 mol/L but for water, which is pure. Every method's barrier is along the path whose top is the lowest found by ωB97M-V, though it may start from a minimum beside that path, and every method's highest free energy is on that same path, which needn't be the lowest by the other methods. These calculations missed their check against measurements. ωB97M-V's barriers are 13 kJ/mol (17%) off on average for molecules in water, and order 49 of 53 clearly different pairs rightly, but its differences are about as far off as the measured ones are large. Against films' etch rates it's 27 kJ/mol (30%) off for Si, Ge and their compounds, and 44 (54%) too low for metals' oxides. It orders only 24 of 35 clear pairs of films rightly, and wrongly makes nitride faster than silica in dilute HF, and Ge slower than Si in H₂O₂."], "members": [{"member": "Si(SiH₃)(OH)₂–SiH₃", "note": "Direct.", "ωB97M-V": 152.6, "PBE0-D3(BJ)": 151.3, "r²SCAN-D4": 132.9, "LC-ωPBE-D3(BJ)": 157.1, "CCSD(T)": 168.3, "ωB97M-V in C-PCM": 154.5}, {"member": "Si(GeH₃)(OH)₂–GeH₃", "note": "Direct.", "ωB97M-V": 156.5, "PBE0-D3(BJ)": 153.3, "r²SCAN-D4": 136.4, "LC-ωPBE-D3(BJ)": 159.5, "CCSD(T)": 172.9, "ωB97M-V in C-PCM": 164.1}, {"member": "Ge(SiH₃)(OH)₂–SiH₃", "note": "Direct.", "ωB97M-V": 177.2, "PBE0-D3(BJ)": 177.0, "r²SCAN-D4": 159.3, "LC-ωPBE-D3(BJ)": 182.5, "CCSD(T)": 191.4, "ωB97M-V in C-PCM": 178.9}, {"member": "Ge(GeH₃)(OH)₂–GeH₃", "note": "Direct.", "ωB97M-V": 179.4, "PBE0-D3(BJ)": 177.8, "r²SCAN-D4": 160.7, "LC-ωPBE-D3(BJ)": 183.9, "ωB97M-V in C-PCM": 185.8}], "agreement": {"margin": 4.0, "all methods": {"on_each_member's_sign": {"agree": 4, "disagree": 0}, "on_each_pair's_order": {"agree": 4, "disagree": 0, "too_close_to_tell": 2}}, "PBE0-D3(BJ) against ωB97M-V": {"on_each_member's_sign": {"agree": 4, "disagree": 0}, "on_each_pair's_order": {"agree": 4, "disagree": 0, "too_close_to_tell": 2}, "mean_difference": -1.57, "mean_absolute_difference_as_percent_of_the_mean_size": 0.9, "mean_absolute_difference_in_changes_between_members_as_percent_of_their_mean_size": 9.2}, "r²SCAN-D4 against ωB97M-V": {"on_each_member's_sign": {"agree": 4, "disagree": 0}, "on_each_pair's_order": {"agree": 4, "disagree": 0, "too_close_to_tell": 2}, "mean_difference": -19.1, "mean_absolute_difference_as_percent_of_the_mean_size": 11.5, "mean_absolute_difference_in_changes_between_members_as_percent_of_their_mean_size": 7.5}, "LC-ωPBE-D3(BJ) against ωB97M-V": {"on_each_member's_sign": {"agree": 4, "disagree": 0}, "on_each_pair's_order": {"agree": 4, "disagree": 0, "too_close_to_tell": 2}, "mean_difference": 4.33, "mean_absolute_difference_as_percent_of_the_mean_size": 2.6, "mean_absolute_difference_in_changes_between_members_as_percent_of_their_mean_size": 6.8}, "ωB97M-V in C-PCM against ωB97M-V": {"on_each_member's_sign": {"agree": 4, "disagree": 0}, "on_each_pair's_order": {"agree": 4, "disagree": 0, "too_close_to_tell": 2}, "mean_difference": 4.4, "mean_absolute_difference_as_percent_of_the_mean_size": 2.6, "mean_absolute_difference_in_changes_between_members_as_percent_of_their_mean_size": 22.0}, "CCSD(T) against ωB97M-V": {"on_each_member's_sign": {"agree": 3, "disagree": 0}, "on_each_pair's_order": {"agree": 2, "disagree": 0, "too_close_to_tell": 1}, "mean_difference": 15.4, "mean_absolute_difference_as_percent_of_the_mean_size": 9.5, "mean_absolute_difference_in_changes_between_members_as_percent_of_their_mean_size": 8.9}}}, {"quantity": "the path's highest free energy above the separate reactants at 25 °C, in kJ/mol", "methods_and_checks": ["Each cluster is a free molecule, whose name gives the bond that breaks after a dash, or as atoms 1 and 2 of its SMILES, and one step's rate isn't a film's etch rate. The functionals' values are def2-TZVPD single points by PySCF 2.15.1, in SMD water unless another continuum is named, on B3LYP-D4's structures, which a learned potential proposed, and with B3LYP-D4's vibrations. Any CCSD(T) is Psi4 1.11's DLPNO, with MP2's correction to the basis limit and ωB97M-V's solvation. The separate reactants are the cluster alone, and the etchant with its waters, each at 1 mol/L but for water, which is pure. Every method's barrier is along the path whose top is the lowest found by ωB97M-V, though it may start from a minimum beside that path, and every method's highest free energy is on that same path, which needn't be the lowest by the other methods. These calculations missed their check against measurements. ωB97M-V's barriers are 13 kJ/mol (17%) off on average for molecules in water, and order 49 of 53 clearly different pairs rightly, but its differences are about as far off as the measured ones are large. Against films' etch rates it's 27 kJ/mol (30%) off for Si, Ge and their compounds, and 44 (54%) too low for metals' oxides. It orders only 24 of 35 clear pairs of films rightly, and wrongly makes nitride faster than silica in dilute HF, and Ge slower than Si in H₂O₂."], "members": [{"member": "Si(SiH₃)(OH)₂–SiH₃", "ωB97M-V": 152.6, "PBE0-D3(BJ)": 151.3, "r²SCAN-D4": 132.9, "LC-ωPBE-D3(BJ)": 157.1, "CCSD(T)": 168.3, "ωB97M-V in C-PCM": 154.5}, {"member": "Si(GeH₃)(OH)₂–GeH₃", "ωB97M-V": 156.5, "PBE0-D3(BJ)": 153.3, "r²SCAN-D4": 136.4, "LC-ωPBE-D3(BJ)": 159.5, "CCSD(T)": 172.9, "ωB97M-V in C-PCM": 164.1}, {"member": "Ge(SiH₃)(OH)₂–SiH₃", "ωB97M-V": 175.9, "PBE0-D3(BJ)": 171.8, "r²SCAN-D4": 153.6, "LC-ωPBE-D3(BJ)": 180.0, "CCSD(T)": 191.4, "ωB97M-V in C-PCM": 176.6}, {"member": "Ge(GeH₃)(OH)₂–GeH₃", "ωB97M-V": 175.9, "PBE0-D3(BJ)": 170.4, "r²SCAN-D4": 152.7, "LC-ωPBE-D3(BJ)": 179.0, "ωB97M-V in C-PCM": 183.4}], "agreement": {"margin": 4.0, "all methods": {"on_each_member's_sign": {"agree": 4, "disagree": 0}, "on_each_pair's_order": {"agree": 4, "disagree": 0, "too_close_to_tell": 2}}, "PBE0-D3(BJ) against ωB97M-V": {"on_each_member's_sign": {"agree": 4, "disagree": 0}, "on_each_pair's_order": {"agree": 4, "disagree": 0, "too_close_to_tell": 2}, "mean_difference": -3.52, "mean_absolute_difference_as_percent_of_the_mean_size": 2.1, "mean_absolute_difference_in_changes_between_members_as_percent_of_their_mean_size": 15.1}, "r²SCAN-D4 against ωB97M-V": {"on_each_member's_sign": {"agree": 4, "disagree": 0}, "on_each_pair's_order": {"agree": 4, "disagree": 0, "too_close_to_tell": 2}, "mean_difference": -21.3, "mean_absolute_difference_as_percent_of_the_mean_size": 12.9, "mean_absolute_difference_in_changes_between_members_as_percent_of_their_mean_size": 14.2}, "LC-ωPBE-D3(BJ) against ωB97M-V": {"on_each_member's_sign": {"agree": 4, "disagree": 0}, "on_each_pair's_order": {"agree": 4, "disagree": 0, "too_close_to_tell": 2}, "mean_difference": 3.67, "mean_absolute_difference_as_percent_of_the_mean_size": 2.2, "mean_absolute_difference_in_changes_between_members_as_percent_of_their_mean_size": 6.2}, "ωB97M-V in C-PCM against ωB97M-V": {"on_each_member's_sign": {"agree": 4, "disagree": 0}, "on_each_pair's_order": {"agree": 4, "disagree": 0, "too_close_to_tell": 2}, "mean_difference": 4.42, "mean_absolute_difference_as_percent_of_the_mean_size": 2.7, "mean_absolute_difference_in_changes_between_members_as_percent_of_their_mean_size": 29.5}, "CCSD(T) against ωB97M-V": {"on_each_member's_sign": {"agree": 3, "disagree": 0}, "on_each_pair's_order": {"agree": 2, "disagree": 0, "too_close_to_tell": 1}, "mean_difference": 15.9, "mean_absolute_difference_as_percent_of_the_mean_size": 9.8, "mean_absolute_difference_in_changes_between_members_as_percent_of_their_mean_size": 3.9}}}, {"quantity": "the free energy of the whole reaction with the neutral reagent, between separate molecules with no explicit water at 25 °C, in kJ/mol", "methods_and_checks": ["Each cluster is a free molecule, whose name gives the bond that breaks after a dash, or as atoms 1 and 2 of its SMILES, and one step's rate isn't a film's etch rate. The functionals' values are def2-TZVPD single points by PySCF 2.15.1, in SMD water unless another continuum is named, on B3LYP-D4's structures, which a learned potential proposed, and with B3LYP-D4's vibrations. Any CCSD(T) is Psi4 1.11's DLPNO, with MP2's correction to the basis limit and ωB97M-V's solvation. The separate reactants are the cluster alone, and the etchant with its waters, each at 1 mol/L but for water, which is pure.", "Against eight measured equilibria, ωB97M-V's net reactions are 28 kJ/mol (109%) too favourable for the four in which HF replaces a borate's OH, and 6 (47%) off on average for the rest.", "Against the NBS tables (Wagman et al., J. Phys. Chem. Ref. Data 11, Suppl. 2, 1982), ωB97M-V in SMD hydrates a lone HF 14 kJ/mol (43%) too weakly, and a water 4 kJ/mol (16%) too strongly, which by itself makes the side with HF too high."], "members": [{"member": "Si(SiH₃)(OH)₂–SiH₃", "ωB97M-V": -163.4, "PBE0-D3(BJ)": -140.1, "r²SCAN-D4": -158.7, "LC-ωPBE-D3(BJ)": -147.7, "CCSD(T)": -158.3, "ωB97M-V in C-PCM": -165.0}, {"member": "Si(GeH₃)(OH)₂–GeH₃", "ωB97M-V": -146.1, "PBE0-D3(BJ)": -128.3, "r²SCAN-D4": -145.7, "LC-ωPBE-D3(BJ)": -135.7, "CCSD(T)": -141.7, "ωB97M-V in C-PCM": -146.4}, {"member": "Ge(SiH₃)(OH)₂–SiH₃", "ωB97M-V": -73.9, "PBE0-D3(BJ)": -56.6, "r²SCAN-D4": -72.8, "LC-ωPBE-D3(BJ)": -64.5, "CCSD(T)": -65.0, "ωB97M-V in C-PCM": -73.4}, {"member": "Ge(GeH₃)(OH)₂–GeH₃", "ωB97M-V": -57.6, "PBE0-D3(BJ)": -43.6, "r²SCAN-D4": -58.6, "LC-ωPBE-D3(BJ)": -52.6, "CCSD(T)": -48.6, "ωB97M-V in C-PCM": -55.9}], "agreement": {"margin": 4.0, "all methods": {"on_each_member's_sign": {"agree": 4, "disagree": 0}, "on_each_pair's_order": {"agree": 6, "disagree": 0}}, "PBE0-D3(BJ) against ωB97M-V": {"on_each_member's_sign": {"agree": 4, "disagree": 0}, "on_each_pair's_order": {"agree": 6, "disagree": 0}, "mean_difference": 18.1, "mean_absolute_difference_as_percent_of_the_mean_size": 16.4, "mean_absolute_difference_in_changes_between_members_as_percent_of_their_mean_size": 7.3}, "r²SCAN-D4 against ωB97M-V": {"on_each_member's_sign": {"agree": 4, "disagree": 0}, "on_each_pair's_order": {"agree": 6, "disagree": 0}, "mean_difference": 1.3, "mean_absolute_difference_as_percent_of_the_mean_size": 1.6, "mean_absolute_difference_in_changes_between_members_as_percent_of_their_mean_size": 4.6}, "LC-ωPBE-D3(BJ) against ωB97M-V": {"on_each_member's_sign": {"agree": 4, "disagree": 0}, "on_each_pair's_order": {"agree": 6, "disagree": 0}, "mean_difference": 10.1, "mean_absolute_difference_as_percent_of_the_mean_size": 9.2, "mean_absolute_difference_in_changes_between_members_as_percent_of_their_mean_size": 8.5}, "CCSD(T) against ωB97M-V": {"on_each_member's_sign": {"agree": 4, "disagree": 0}, "on_each_pair's_order": {"agree": 6, "disagree": 0}, "mean_difference": 6.85, "mean_absolute_difference_as_percent_of_the_mean_size": 6.2, "mean_absolute_difference_in_changes_between_members_as_percent_of_their_mean_size": 4.5}, "ωB97M-V in C-PCM against ωB97M-V": {"on_each_member's_sign": {"agree": 4, "disagree": 0}, "on_each_pair's_order": {"agree": 6, "disagree": 0}, "mean_difference": 0.075, "mean_absolute_difference_as_percent_of_the_mean_size": 0.9, "mean_absolute_difference_in_changes_between_members_as_percent_of_their_mean_size": 2.7}}}]}